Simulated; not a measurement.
{"formula": "Ba5Sb2O2", "space_group": "P4/mmm", "property": "quasiparticle band gap", "method": {"name": "G₀W₀ from r²SCAN, without phonons or spin–orbit coupling, but for the values that name the coupling", "program": "dft", "known_error": "In our tests on 25 oxides such as SnO₂, CaO and LaAlO₃, G₀W₀ from r²SCAN missed 12 measured band gaps by 0.4 eV on average, either way, and lay 0.3 above 13 edges of absorption."}, "notes": ["For the gap with spin–orbit coupling, each band edge is moved as the coupling moves it in r²SCAN.", "The DFT code gives the quasiparticle levels, and our own scripts extrapolate them in plane waves and k-points and interpolate them onto a denser mesh of k-points."], "values": {"band_gap_eV": 1.26, "gap_type": "direct", "valence_top_at": "Γ", "conduction_bottom_at": "Γ", "least_direct_gap_eV": 1.26, "numerical_error_eV": 0.06, "quasiparticle_weight_at_valence_top": 0.76, "quasiparticle_weight_at_conduction_bottom": 0.77, "gap_between_the_same_states_in_r²SCAN_eV": 0.62, "gap_between_the_same_states_with_bare_exchange_eV": 5.3, "band_gap_with_spin_orbit_eV": 1.09, "least_direct_gap_with_spin_orbit_eV": 1.09}, "structure": {"cell": {"a": 5.334, "c": 10.475}, "sites": [["Ba", "1a", 0, 0, 0], ["Ba", "4i", 0, 0.5, 0.2817], ["Sb", "1c", 0.5, 0.5, 0], ["Sb", "1d", 0.5, 0.5, 0.5], ["O", "2g", 0, 0, 0.2432]], "relaxed_in": "r²SCAN+rVV10", "starting_structure": "a calculated one from the Alexandria database"}, "ground_state": {"method": "r²SCAN+rVV10", "program": "dft", "energy_above_hull_meV_per_atom": 42, "band_gap_eV": 0.59, "band_gap_with_spin_orbit_eV": 0.43, "magnetic_order": "none"}, "notes_on_the_results": {"notes": ["G₀W₀ starts from r²SCAN without rVV10, whose gap on this structure is 0.62 eV.", "On 64 k-points, with the screening and the empty bands cut off at 100 eV, G₀W₀'s gap is an unconverged 1.14 eV. Extrapolating the mesh, from 32 and 64 points, changes that by +0.03 eV. Extrapolating the basis, by runs with harder PAW files and cutoffs of up to 260 eV on a coarser mesh, and by a remainder that is fitted to higher cutoffs in small cells, changes it by +0.09 eV. The numerical error is about ±0.06 eV, mostly from the basis."]}, "run_times": {"this_property": ["G₀W₀@r²SCAN quasiparticle energies with their ground state, 4 runs (9 atoms): from 11 s (2 k-points, 723 bands, 100 eV screening cutoff) to 43 s (2 k-points, 1,486 bands, 165 eV screening cutoff) on 4 vCPUs (Intel Xeon), summing to 1.8 min.", "G₀W₀@r²SCAN quasiparticle energies with their ground state, 3 runs (9 atoms): from 31 s (64 k-points, 723 bands, 100 eV screening cutoff) to 69 s (2 k-points, 2,889 bands, 260 eV screening cutoff) on 16 vCPUs, summing to 2.3 min.", "r²SCAN+rVV10 single point with band energies, 2 runs (9 atoms, 72 k-points): 9 s (bands at 5 k-points) and 10 s (bands at 7 k-points) on 4 vCPUs (Intel Xeon).", "r²SCAN single point, 2 runs (9 atoms): 7 s (36 k-points) and 13 s (128 k-points) on 4 vCPUs (AMD EPYC).", "r²SCAN single point with band energies, 2 runs (9 atoms, 72 k-points): 10 s (bands at 3 k-points) and 21 s (bands at 63 k-points) on 4 vCPUs (AMD EPYC).", "r²SCAN+SOC single point with band energies (9 atoms, 75 k-points, with a search for the band edges over many further k-points): 23 s on 4 vCPUs (Intel Xeon 6975P-C).", "Together these used 51 vCPU-minutes."]}}